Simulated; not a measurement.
{"formula": "Y6Bi2Sb3Te", "space_group": "C2/m", "property": "optical response and colour of a metal", "method": {"name": "r²SCAN+rVV10", "program": "dft", "known_error": "In our tests on 21 metals, its reflectance near 633 nm missed the measured one by 4 percentage points in the median, but by 19 to 28 in copper, TiN and AuAl₂, and in an earlier test by 38 in VN."}, "notes": ["The spectrum is that of independent particles, without local fields or spin–orbit coupling. The free electrons' damping isn't calculated, but taken as 0.1 eV. The transitions between bands are smeared by 0.1 eV, and their lifetimes, which would smooth peaks and dips, are left out.", "A reflectance is a flat surface's at normal incidence, and the colour is that of its mirror reflection in daylight. They and ε are means over polarisations. The film is free-standing and has that mean ε, and the sunlight is AM1.5G. The sphere is far smaller than the wavelength, and a value for a range is a mean over photon energy.", "The lowest plasmon is taken as the first energy at which ε₁ rises through zero with an ε₂ under 2, or under 5 if that zero is sharp. The strongest peak of energy loss can lie far higher."], "structure": {"cell": {"a": 19.154, "b": 4.395, "c": 8.788, "beta": 103.29}, "sites": [["Y", "4i", 0.1656, 0, 0.0862], ["Y", "4i", 0.1693, 0, 0.5811], ["Y", "4i", 0.4989, 0, 0.7571], ["Bi", "4i", 0.3339, 0, 0.168], ["Sb", "2a", 0, 0, 0], ["Sb", "4i", 0.3344, 0, 0.6662], ["Te", "2c", 0, 0, 0.5]], "relaxed_in": "r²SCAN+rVV10", "starting_structure": "a calculated one from the Alexandria database"}, "values": {"unscreened_plasma_energy_of_free_electrons_eV": 3.05, "least_unscreened_plasma_energy_over_polarisations_eV": 2.95, "polarisation_of_plasmon_and_onset": "none, as they are those of the mean ε", "lowest_plasmon_eV": 0.75, "interband_onset_eV": null, "width_of_clear_window_above_plasmon_eV": 0.02, "reflectance_percent": {"450 nm": 39, "550 nm": 39, "633 nm": 38, "650 nm": 38}, "permittivity_at_633_nm": {"ε1": 10, "ε2": 11}, "interband_ε2": {"0.5 eV": 0.85, "0.75 eV": 0.81, "1 eV": 3.0, "1.25 eV": 7.5, "1.5 eV": 8.6, "2 eV": 11, "3 eV": 11, "5 eV": 10}, "colour_CIELAB": {"L*": 69, "a*": -1, "b*": 1, "C*": 1}, "sunlight_absorbed_by_an_opaque_piece_percent": 62, "daylight_through_a_10_nm_film_percent": 35, "width_of_hyperbolic_range_eV": 0.0, "absorption_of_a_small_sphere_in_water_um2_per_um3": {"400 to 700 nm": 11, "700 to 1350 nm": 4.1}, "mean_interband_ε2_from_800_to_2500_nm": 4.2}, "ground_state": {"method": "r²SCAN+rVV10", "program": "dft", "energy_above_hull_meV_per_atom": 3, "magnetic_order": "none"}, "notes_on_the_results": {"notes": ["The free electrons' plasma energy is 3.05 eV (3.1 along b, 3.1 perpendicular to the ab plane and 3.0 along a). With the transitions between bands, the lowest plasmon lies at 0.75 eV, where the mean ε₁ rises through zero and ε₂, with the free electrons' part, is 3.0. With such a loss a zero counts only if its width is under a fifth of its energy, and this one's width is 0.11 eV, which depends on the assumed damping.", "Up to 8 eV, the mean ε₂ of the transitions between bands has a local peak of 12 at 2.4 eV. It is already over 1 at 0.3 eV, the lowest energy that is looked at, so no onset is given. But it falls under 1 higher up. Counting only energies below 5 eV, it stays there longest from 0.48 eV, and that stretch ends at 0.78 eV. It stays under 1 from the plasmon up to 0.78 eV, which is a clear window of 0.02 eV, less than the transitions are smeared by.", "Between 0.5 and 5 eV, a small sphere of it in water absorbs with its most prominent peak at 0.70 eV, where its cross-section for each volume is 23 μm² per μm³ and ε is −3.1 + 3.1i for the polarisation that absorbs most. By 5 eV that cross-section has risen further, to 51. The sphere's plasmon needs ε₁ near −3.5 and a small ε₂.", "From 4.71 eV to 4.82 eV, ε₁ is negative for one polarisation and positive for another. But to count as hyperbolic it has to be larger in size than ε₂ in both, and no such range is 0.05 eV wide. Within that stretch it comes nearest at 4.76 eV, where ε is −0.48 + 11i nearly perpendicular to the bc plane and 0.59 + 12i along b."]}, "run_times": {"this_property": ["r²SCAN+rVV10 single point with independent-particle optics (12 atoms, 200 k-points, 100-point k-mesh for the optics, 207 bands, k·p interpolation between the k-points): 76 s on 16 vCPUs (AMD EPYC)."]}}